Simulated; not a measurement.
{"formula": "KInS2", "space_group": "C2/c", "property": "an insulator's quasiparticle gap, as photoemission measures it", "method": {"name": "G₀W₀, starting from the crystal as relaxed in r²SCAN+rVV10", "program": "dft", "settings": {"start": "HSE06"}, "as_run": ["G₀W₀ from HSE06, by the DFT code, on the structure that r²SCAN+rVV10 relaxed in the DFT code, with the screening's full dependence on frequency and without spin–orbit coupling or phonons."], "by_quantity": ["band gap, least direct gap: G₀W₀ from HSE06"], "in_general": "One step of many-body perturbation theory corrects a starting functional's band edges for screened exchange and correlation. Excitons, phonons and spin–orbit coupling, which usually lower absorption edges, are left out. Started from r²SCAN it averaged 0.1 eV above 24 simple solids' measured gaps, and started from HSE06 0.3, scattering by 0.2. From r²SCAN, shallow filled d levels left gaps too narrow, by 1.4 eV in CuCl and 0.5 in ZnO, probably partly because our basis is incomplete. The DFT code calculates the quasiparticle levels. Our own scripts extrapolate them in plane waves and k-points, interpolate the corrections onto the crystal's denser bands, and for heavy atoms may estimate spin–orbit coupling from its effect in r²SCAN."}, "notes": ["G₀W₀ from HSE06, by the DFT code, on the structure that r²SCAN+rVV10 relaxed in the DFT code, with the screening's full dependence on frequency and without spin–orbit coupling or phonons."], "structure": {"cell": {"a": 10.991, "b": 10.99, "c": 14.999, "beta": 101.72}, "sites": [["K", "8f", 0.0412, 0.1966, 0.3819], ["K", "8f", 0.2089, 0.4506, 0.1195], ["In", "8f", 0.0992, 0.1827, 0.6549], ["In", "8f", 0.1497, 0.4309, 0.8479], ["S", "4e", 0, 0.4336, 0.25], ["S", "4e", 0, 0.9536, 0.25], ["S", "8f", 0.0443, 0.3146, 0.9494], ["S", "8f", 0.2008, 0.0627, 0.5522], ["S", "8f", 0.2387, 0.1959, 0.2447]], "relaxed_in": "r²SCAN+rVV10", "starting_structure": "a measured one from the Crystallography Open Database"}, "values": {"band_gap_by_G₀W₀_from_HSE06_in_eV": 4.11, "least_direct_gap_by_G₀W₀_from_HSE06_in_eV": 4.11, "excess_of_the_least_direct_gap_over_the_band_gap_by_G₀W₀_from_HSE06_in_eV": 0}, "notes_on_the_results": {"notes": ["Band gap by G₀W₀: 4.11 eV, direct, at Γ. Other k-points, in another valley or along a flat band, lie so near an edge in energy that whether the gap is direct is too close to tell. Taken at face value, the valence band is 0.04 eV lower at a point near k = (0.25, 0.17, −0.5) than at Γ. Here k is in the reciprocal axes of the conventional cell.", "In HSE06, G₀W₀'s two edge states lie 3.25 eV apart. With bare exact exchange in place of HSE06's exchange and correlation they would lie 9.3 eV apart, so screening takes back 5.1 eV. The quasiparticles' weights Z are 0.79 at the top and 0.83 at the bottom.", "Convergence: 9 k-points, with the screening and the empty bands cut off at 100 eV, give an unconverged 4.04 eV. Extrapolating the mesh, from 4 and 9 points, changes that by −0.01 eV. Extrapolating the basis, by runs with harder PAW files and cutoffs of up to 260 eV on a coarser mesh, from r²SCAN, and by a remainder that is fitted to higher cutoffs in small cells, changes it by +0.08 eV. The numerical error is about ±0.05 eV, mostly from the basis.", "Spin–orbit coupling changes r²SCAN's gap by under 0.02 eV."], "on_the_method": {"caveats": ["The numerical error is about ±0.05 eV, mostly from the basis."], "uncertainty_of_the_calculation": {"band gap": "0.05 eV"}}}, "run_times": {"this_calculation": ["G₀W₀@HSE06 quasiparticle energies with their ground state, 2 runs (32 atoms, 2,150 bands, 100 eV screening cutoff): 82 s (4 k-points) and 1.8 min (9 k-points) on 60 vCPUs (AMD EPYC).", "G₀W₀@r²SCAN quasiparticle energies with their ground state (32 atoms, 1 k-point, 2,150 bands, 100 eV screening cutoff): 65 s on 4 vCPUs (Intel Xeon).", "G₀W₀@r²SCAN quasiparticle energies with their ground state (32 atoms, 1 k-point, 2,335 bands, 105 eV screening cutoff): 33 s on 16 vCPUs (AMD EPYC).", "G₀W₀@r²SCAN quasiparticle energies with their ground state, 2 runs (32 atoms, 1 k-point): 33 s (4,437 bands, 165 eV screening cutoff) and 3.1 min (8,612 bands, 260 eV screening cutoff) on 60 vCPUs (AMD EPYC).", "r²SCAN+rVV10 single point with band energies (32 atoms, 16 k-points, bands at 3 k-points): 7 s on 16 vCPUs (AMD EPYC).", "r²SCAN single point (32 atoms, 16 k-points): 29 s on 4 vCPUs (Intel Xeon).", "r²SCAN single point (32 atoms, 48 k-points): 11 s on 16 vCPUs (AMD EPYC).", "r²SCAN single point with band energies, 2 runs (32 atoms, 16 k-points): 7 s (bands at 5 k-points) and 29 s (bands at 51 k-points) on 16 vCPUs.", "r²SCAN+SOC single point with band energies (32 atoms, 16 k-points, with a search for the band edges over many further k-points): 32 s on 16 vCPUs (AMD EPYC).", "Together these used 7.5 vCPU-hours."]}}